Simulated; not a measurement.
{"formula": "La2Zr2O7", "space_group": "Cmc2_1", "property": "point defect", "of": {"defect": "O vacancy", "site_is_one_of": [["O", "4a", 0, 0.0415, 0.4389], ["O", "4a", 0, 0.1483, 0.9399], ["O", "4a", 0, 0.2849, 0.6849], ["O", "4a", 0, 0.2898, 0.195], ["O", "4a", 0, 0.3901, 0.7405], ["O", "4a", 0, 0.4114, 0.2746], ["O", "4a", 0, 0.4861, 0.6374]]}, "method": {"name": "r²SCAN supercell at one k-point, searched from several starting structures in PBEsol, corrected for its size, and set against HSE06's band edges", "program": "VASP 6.6.1, with our DFT code for the band edges and the permittivity, and pydefect 0.10.1 for the correction", "known_error": "Seven anion vacancies' levels were 0.6 eV from measured ones on average; formation energies were 0.5 eV off for Schottky and Frenkel pairs, nearly all in halides, and a like calculation of neutral oxygen vacancies was 0.8 eV off."}, "notes": ["The remaining notes are on the crystal's structure and ground state.", "The gap in r²SCAN is typically 20 to 30% too narrow, by our tests."], "caution": "Some of these results are doubtful; see the notes after them.", "values": {"stable_charges": null, "transition_levels": null, "formation_energy_with_fermi_level_at_valence_band_top_eV": null, "formation_energy_with_fermi_level_in_mid_gap_eV": null}, "structure": {"cell": {"a": 4.087, "b": 27.558, "c": 5.79}, "sites": [["La", "4a", 0, 0.0566, 0], ["La", "4a", 0, 0.2161, 0.4416], ["Zr", "4a", 0, 0.3423, 0.4534], ["Zr", "4a", 0, 0.4461, 0.9679], ["O", "4a", 0, 0.0415, 0.4389], ["O", "4a", 0, 0.1483, 0.9399], ["O", "4a", 0, 0.2849, 0.6849], ["O", "4a", 0, 0.2898, 0.195], ["O", "4a", 0, 0.3901, 0.7405], ["O", "4a", 0, 0.4114, 0.2746], ["O", "4a", 0, 0.4861, 0.6374]], "relaxed_in": "r²SCAN", "starting_structure": "a guess, made by putting other elements into another crystal's structure, and relaxing or resizing it with learned potentials"}, "ground_state": {"method": "r²SCAN", "program": "our DFT code", "energy_above_hull_meV_per_atom": 70, "magnetic_order": "none"}, "notes_on_the_results": {"notes": ["Charges from +2 to 0 were calculated, in a supercell of 88 atoms whose images lie 10.0 Å apart. There, at one mean-value k-point, away from Γ, VASP relaxed five defect structures with PBEsol, and then, with r²SCAN, the best at each charge that the defect held. A relaxation stops, often at its first step in the second functional, once it is predicted to gain under 4 meV more in the first or 8 meV in the second, and that gain is counted. One that runs out of steps may have up to 50 meV left. The size correction (after Kumagai and Oba) uses a static permittivity of 27 to 57 by axis. Of the seven sites that O has, only three were calculated.", "The band edges are HSE06's, by our DFT code, 5.3 eV apart. Aligned by the mean electrostatic potential, HSE06's valence-band top lies 0.71 eV below r²SCAN's, and its conduction-band bottom 0.37 eV above r²SCAN's, whose gap is 4.26 eV with the supercell's settings. Unless it is said below, a deep level stays put while those edges move, so its depth changes by that edge's shift.", "The defect's levels aren't settled, since at a charge of +2 and 0 the whole cell rearranged. Started from the same rearrangement, the perfect supercell falls by 1.69 eV in PBEsol, so at the search's rough settings the crystal itself isn't stable.", "These further numbers aren't settled. States at a charge of +2 and 0 aren't counted, since the whole cell rearranged. If they are counted, then by r²SCAN's own states, at +2 and 0, (+2/0) lies 0.84 eV below the conduction-band bottom. A rearranged cell's energy may include the 1.69 eV that the perfect supercell gains too. The formation energy in mid-gap is then −4.49 eV, under the conditions of growth that favour the defect most.", "The remaining notes are on the crystal's structure and ground state.", "The crystal lies 70 meV per atom above another structure of this formula, a measured one (COD 2002248) in space group Fd-3m."]}, "run_times": {"this_property": ["Our DFT code, r²SCAN single point (22 atoms, 40 k-points): 20 s on 4 vCPUs (Intel Xeon).", "Our DFT code, HSE06 single point (22 atoms, 36 k-points): 3.0 min on 16 vCPUs (Intel Xeon).", "Our DFT code, r²SCAN single point with band energies (22 atoms, 100 k-points, bands at 4 k-points): 36 s on 4 vCPUs (Intel Xeon).", "Our DFT code, r²SCAN DFPT Γ-point phonons, permittivity and Born charges with their ground state (22 atoms, 40 k-points, further k-points of its own for the field's response): 94 s on 16 vCPUs (AMD EPYC).", "pydefect, finite-size charge corrections, 3 runs: 2 to 3 s each on 4 vCPUs, summing to 7 s.", "Its runs, timed or not, include those on the perfect crystal, and any on an element, but not those behind its hull of competing phases."]}}